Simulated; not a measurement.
{"formula": "Hg2GaBr", "space_group": "P2_1/m", "property": "plasma frequency and Fermi velocity", "method": {"name": "r²SCAN+rVV10", "program": "The DFT code and BoltzTraP2 26.3.1", "known_error": "In our tests on 28 metals, its plasma frequencies missed the measured ones by 13% in the median and were mostly too high, most of all in the magnets Fe and FeSn, at 1.7 and 2.6 times the measured."}, "notes": ["BoltzTraP2 interpolated the bands from 2080 irreducible k-points. The sums over the Fermi surface are at 300 K, without spin–orbit coupling. The plasma frequency is Drude's, unscreened. All electrons are taken to have one mean free path λ, which isn't calculated. Correlations that make electrons heavier are left out."], "caution": "The crystal's structure or ground state is in some doubt; see the notes after the results.", "values": {"plasma_frequency_eV": 3.14, "rms_fermi_velocity_1e5_m_per_s": 8.97, "resistivity_times_mean_free_path_1e-16_ohm_m2": 47.6, "lowest_plasma_frequency_eV": 1.71, "highest_plasma_frequency_eV": 3.79, "resistivity_times_mean_free_path_along_best_axis_1e-16_ohm_m2": 35.0, "resistivity_times_mean_free_path_along_worst_axis_1e-16_ohm_m2": 111}, "structure": {"cell": {"a": 4.489, "b": 4.189, "c": 11.394, "beta": 100.89}, "sites": [["Hg", "2e", 0.0682, 0.25, 0.12], ["Hg", "2e", 0.4289, 0.25, 0.8765], ["Ga", "2e", 0.6602, 0.25, 0.3512], ["Br", "2e", 0.798, 0.25, 0.602]], "relaxed_in": "r²SCAN+rVV10", "starting_structure": "a calculated one from the Alexandria database"}, "ground_state": {"method": "r²SCAN+rVV10", "program": "dft", "energy_above_hull_meV_per_atom": 82, "magnetic_order": "none"}, "notes_on_the_results": {"notes": ["The plasma frequency is 3.79 eV at 2° from a, 3.49 along b and 1.71 at 2° from the normal to the ab plane, with a root mean square of 3.14. On their own k-mesh, these sums have 0.12 states per eV and atom at the Fermi level.", "The resistivity times λ is 35.0 × 10⁻¹⁶ Ω m² at 3° from a, 39.4 along b and 111 at 3° from the normal to the ab plane, with a harmonic mean of 47.6.", "The remaining notes are on the crystal's structure and ground state.", "The crystal's relaxation moved far from the starting structure."]}, "run_times": {"this_property": ["r²SCAN+rVV10 single point with band energies, 7 runs (8 atoms, 240 k-points): from 11 s (bands at 320 k-points) to 43 s (bands at 2,080 k-points) on 16 vCPUs, summing to 2.8 min.", "BoltzTraP2, band interpolation and Boltzmann transport, 4 runs (8 atoms, 6 bands): from 6 s (104 irreducible k-points) to 23 s (2,080 irreducible k-points) on 4 vCPUs (Intel Xeon), summing to 48 s.", "Together these used 49 vCPU-minutes."]}}